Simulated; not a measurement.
{"formula": "Na2CaCdSb2", "space_group": "Pmc2_1", "property": "refractive index and optical absorption", "method": {"name": "r²SCAN+rVV10 by independent particles, moved to HSE06's gap, without excitons, local fields, phonons or spin–orbit coupling", "program": "dft", "known_error": "In our tests on 54 crystals with direct gaps over 1.2 eV, it missed the refractive index measured below the gap by 3% on average, while Abbe numbers were about a quarter too high, and absorption near the edge was often only half the measured."}, "notes": ["If p, d or f levels of Sb form a band edge, spin–orbit coupling mixes them, which can shrink the spread between polarisations.", "The remaining notes are on the crystal's structure and ground state.", "Without spin–orbit coupling, a narrow gap in r²SCAN+rVV10 of a compound of Sb, Te, Hg or Tl can be too wide as well as too narrow.", "With spin–orbit coupling a gap in r²SCAN+rVV10 is usually too narrow, so it needn't be nearer the real one than the gap without."], "caution": "Some of these results are doubtful; see the notes after them.", "structure": {"cell": {"a": 4.657, "b": 9.086, "c": 7.797}, "sites": [["Na", "2a", 0, 0.1702, 0], ["Na", "2b", 0.5, 0.079, 0.3196], ["Ca", "2a", 0, 0.4423, 0.3729], ["Cd", "2b", 0.5, 0.3123, 0.7124], ["Sb", "2a", 0, 0.1558, 0.6022], ["Sb", "2b", 0.5, 0.3806, 0.088]], "relaxed_in": "r²SCAN+rVV10", "starting_structure": "a calculated one, made by putting other elements into a structure from the Materials Project or the Crystallography Open Database and relaxing it with the learned potential PET-OMat"}, "values": {"refractive_index_at_long_wavelengths": 3.2, "electronic_permittivity": 10.2, "refractive_index_at_589_nm": 4.1, "refractive_index_at_589_nm_by_polarisation": {"along a": 4.14, "along b": 4.1, "along c": 4.08}, "birefringence_at_long_wavelengths": 0.075, "birefringence_at_589_nm": 0.068, "abbe_number": null, "onset_of_direct_absorption_at_1_per_μm_eV": 1.15, "onset_above_band_gap_eV": 0.17, "onset_of_direct_absorption_at_10_per_μm_eV": 2.06, "direct_absorption_at_589_nm_per_μm": 11, "efficiency_of_an_ideal_solar_cell_0.5_μm_thick_by_direct_absorption_percent": 25.8}, "ground_state": {"method": "r²SCAN+rVV10", "program": "dft", "energy_above_hull_meV_per_atom": 0, "magnetic_order": "none"}, "notes_on_the_results": {"notes": ["Every transition is moved up by 0.17 eV, which makes the least direct gap 1.02 eV, as in HSE06. The band gap in HSE06 is 0.98 eV, and without phonons nothing is absorbed between the two.", "The transition across r²SCAN+rVV10's least direct gap, at Γ, is allowed: its Kane energy 2|p|²/m is 3.65 eV, as a mean over polarisations (4.2 along a, 0.00 along b and 6.7 along c). That is summed over the 2 transitions within about 0.03 eV of the lowest.", "Some polarisation reaches 1 per μm at 1.07 eV, and at 1.38 eV all of them do, a spread of 0.31 eV. By axis, it is first reached at 1.09 eV along a, 1.38 eV along b and 1.07 eV along c.", "Up to 8 eV, the mean ε₂, smoothed by 0.1 eV, has a peak of 19 at 3.3 eV.", "Light of 589 nm lies above the direct gap, so the index there is the real part of a complex one, which we haven't tested and which can change fast with the wavelength. The mean index rises by 0.5695 from 656 to 486 nm, for an Abbe number of 5.4, which doesn't count, since the crystal absorbs at or near those wavelengths.", "Sunlight (AM1.5G) offers 49.5 mA/cm² above the band gap of 0.98 eV, of which a film 500 nm thick on a mirror, with no reflection at its front, absorbs 40.9. With only the radiative loss of a perfect absorber with that gap, a film's efficiency would be 25.8%.", "Spin–orbit coupling, which is left out, narrows the least direct gap by 0.23 eV, and may move the onsets by as much.", "The onsets share the error of HSE06's gap. In our tests on 27 semiconductors to which it gave under 1 eV, HSE06 missed the measured gap by 0.2 eV on average."]}, "run_times": {"this_property": ["HSE06 single point with band energies (12 atoms, 54 k-points, bands at 6 k-points): 51 s on 16 vCPUs (Intel Xeon).", "r²SCAN+rVV10 single point with independent-particle optics (12 atoms, 108 k-points, 148 bands, k·p interpolation between the k-points): 3.7 min on 4 vCPUs (Intel Xeon).", "r²SCAN+rVV10 single point with independent-particle optics (12 atoms, 108 k-points, 1 k-point for the optics, 29 empty bands): 2.0 min on 4 vCPUs (Intel Xeon).", "Together these used 36 vCPU-minutes."]}}